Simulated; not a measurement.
{"formula": "Pt3AuB", "space_group": "R-3m", "property": "Mössbauer parameters", "of": {"nucleus": "197Au"}, "method": {"name": "r²SCAN", "program": "dft", "known_error": "Those of linear gold(I) were 11 to 38% too small, and those of square-planar gold(III) up to 1.9 mm/s off, most of all where the measured one is near zero."}, "notes": ["Spin–orbit coupling is left out, which can move the gradients at and beside Pt and Au. In our tests it moved some heavy elements' by next to nothing, and Bi's in Bi₂Se₃ by over half."], "structure": {"cell": {"a": 5.638, "c": 15.861}, "sites": [["Pt", "18h", 0.1654, 0.8346, 0.4228], ["Au", "6c", 0, 0, 0.09], ["B", "6c", 0, 0, 0.3332]], "relaxed_in": "r²SCAN", "starting_structure": "a calculated one from the Alexandria database"}, "values": {"sites": {"Au": {"isomer_shift_mm_per_s": null, "quadrupole_splitting_mm_per_s": 1.49, "Vzz_1e21_V_per_m2": 14.1, "asymmetry": 0, "Vzz_axis": "along c (towards a neighbouring Au)"}}}, "ground_state": {"method": "r²SCAN", "program": "dft", "energy_above_hull_meV_per_atom": 0, "magnetic_order": "none"}, "notes_on_the_results": {"notes": ["The parameters are for atoms at rest. Velocities are for the γ ray of 77.3 keV. The splitting has the sign of eQVzz, for the ground level's tabulated quadrupole moment Q of +547 mb (Stone, IAEA, INDC(NDS)-0833, 2021).", "At Au the isomer shift comes out as −0.10 mm/s.", "By Löwdin's projections in the DFT code, Au's d orbitals hold 9.70 electrons, and dxy + dx²−y² − (dxz + dyz)/2 − dz² is −0.03, with z along the axis of Vzz. These counts move charge from anions to cations, so they compare only between sites with like neighbours, and to about 0.03 electron. A positive imbalance makes Vzz more positive, but uneven p orbitals, which aren't counted, often outweigh it.", "The isomer shift is against a source in Pt, from the density at the nucleus by a straight line that is fitted to the measured shifts of 12 sites. It misses those by nearly a fifth of their range, so the shift isn't given as a value."]}, "run_times": {"this_property": ["r²SCAN single point with electric field gradients (10 atoms, 2,700 k-points): 66 s on 4 vCPUs (Intel Xeon).", "r²SCAN single point with electric field gradients on a coarser k-mesh as a check (10 atoms, 11×11×11 k-mesh): 27 s on 4 vCPUs (Intel Xeon).", "r²SCAN single point (10 atoms, 9×9×9 k-mesh): 26 s on 4 vCPUs (Intel Xeon).", "Together these used 7.9 vCPU-minutes."]}}